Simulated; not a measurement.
{"formula": "FeSnIrO6", "space_group": "P-31c", "property": "magnetic ground state among collinear orders", "method": {"name": "r²SCAN+U (U = 2.5 eV on Fe)", "program": "The DFT code, and the DFT code for spin–orbit coupling, in r²SCAN's locally collinear form", "known_error": "On oxides and halides with a U in our tests, it told rightly whether a magnet has a net moment or is an antiferromagnet in 158 of 184, missed measured ordered moments by 0.3 μB on average, and gave an order to 10 of 11 that really have none. Its competing phases and elements may have used one too. Put on one zero, their energies agreed within 0.13 meV per atom in nine of ten, but about one magnetic run in fifty ended in another state."}, "notes": ["The moments are spins alone, and a site's is that within a sphere whose radius is about 0.4 of its atom's shortest bond. That holds only a third to three quarters of a 4d or 5d ion's spin.", "The values with spin–orbit coupling rest on a further run, with no atom moved and the spins started along c. All the others leave it out.", "The polarisation is averaged over about 0.1 eV.", "The magnetic orders were compared without spin–orbit coupling, which is strong on Ir, and can change which is lowest."], "caution": "Some of these results are doubtful; see the notes after them.", "values": {"magnetic_order": "ferrimagnetic", "kind_of_order_is_decided_in_this_method": true, "net_moment_μB_per_formula_unit": 3.0, "magnetisation_T": 0.35, "site_moments_μB": {"Fe": 4.03, "Ir": -0.72, "O": -0.05}, "spin_polarisation_at_fermi_level_percent": 100, "whole_band_gap_of_the_insulating_spin_eV": 1.48, "with_spin_orbit": {"sizes_of_spin_moments_μB": {"Fe": 4.04, "Ir": 0.63}, "net_spin_moment_μB_per_formula_unit": 3.27}, "without_it_on_the_same_k_points": {"sizes_of_spin_moments_μB": {"Fe": 4.03, "Ir": 0.73}, "net_spin_moment_μB_per_formula_unit": 3.0}, "list_of_orders": [{"order": "the ground state's order (spins opposed in all of the Fe–Ir pairs at 3.69 Å, none of the Fe–Fe pairs at 4.32 Å and none of the Ir–Ir pairs at 5.25 Å)", "energy_meV_per_magnetic_atom": -34}, {"order": "spins opposed in half of the Fe–Ir pairs at 3.69 Å, all of the Fe–Fe pairs at 4.32 Å and all of the Ir–Ir pairs at 5.25 Å", "energy_meV_per_magnetic_atom": -26}, {"order": "spins opposed in half of the Fe–Ir pairs at 3.69 Å, none of the Fe–Fe pairs at 4.32 Å and all of the Ir–Ir pairs at 5.25 Å", "energy_meV_per_magnetic_atom": -21}, {"order": "parallel spins", "energy_meV_per_magnetic_atom": 0}]}, "structure": {"cell": {"a": 5.165, "c": 8.601}, "sites": [["Fe", "2b", 0, 0, 0], ["Sn", "2c", "1/3", "2/3", 0.25], ["Ir", "2d", "2/3", "1/3", 0.25], ["O", "12i", 0.0148, 0.3459, 0.6266]], "relaxed_in": "r²SCAN+U (U = 2.5 eV on Fe)", "starting_structure": "a calculated one from the Alexandria database"}, "ground_state": {"method": "r²SCAN+U", "program": "The DFT code, and the DFT code for spin–orbit coupling, in r²SCAN's locally collinear form", "energy_above_hull_meV_per_atom": 151}, "notes_on_the_results": {"notes": ["By their coarse meshes of k-points, the list's energies can be several meV off.", "Spins are opposed in all of the Fe–Ir pairs at 3.68 Å and in none of the Fe–Fe pairs at 4.30 Å.", "This is the lowest state found from ten collinear starts. The list's distances and energies, per Fe or Ir atom, are from rougher runs with fewer k-points, on the structure relaxed from parallel spins. With the two compared states relaxed and with the full k-points, this state lies 36 meV per Fe or Ir atom below parallel spins. The list leaves out further states, from −19.9 up.", "The Ir ions lie on a symmetry axis and, by a rough count from the net moment, may have their d level partly filled, and no run started from a Jahn–Teller distortion that alternates from ion to ion. So r²SCAN+U could have missed a gap that needs such a distortion, or an order of the orbitals or charges.", "The electrons with a U may settle in several states, and this is the lowest that a search found in this cell.", "It is a half-metal, with its gap in the minority spin.", "The crystal comes out as a metal with its U, which suits insulators: a U favours moments, and an order of charges or orbitals that would open a gap can be missed.", "Spin–orbit coupling takes the ground state's density of states at the Fermi level from 0.25 to 0.15 per eV per atom. The states vary steeply with energy near the Fermi level, so their average can be far from the density at that level itself.", "That build's U acts on slightly different orbitals, and its runs started from the ground state's moments, but not from its filling of the orbitals. Of the run without the coupling, the DFT code warned, as it usually does for a metal with a U, that a state with another order of spins, orbitals or charges may be lower and have a gap.", "With spin–orbit coupling, Ir's spin density can point many ways within each atom, and r²SCAN has no unique form for that. The run with it takes the locally collinear form, which follows the spin's direction at each point. The gap and Ir's spin can depend strongly on that choice, and on the code. The projected form, which is the DFT code's default and takes only the spin along one axis, tends to give narrower gaps, and the multicollinear form wider ones. None is known to be the most accurate.", "The integral of the spin density's size, whatever its direction, is 5.68 μB per formula unit with the coupling and 5.90 without it."]}}